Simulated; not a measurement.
{"formula": "Cs2Er2NpS6", "space_group": "C2/m", "property": "Bader charges", "method": {"name": "r²SCAN+rVV10, with Bader's analysis of the density", "program": "our DFT code", "known_error": "In our tests on ten compounds of lanthanides with 4f in the core, our DFT code's charge on the lanthanide was 0.03 to 0.08 e higher than VASP's, and no other element's differed by more."}, "notes": ["A Bader charge is not an oxidation state: in a salt it's usually smaller, and in an alloy it also counts how the atoms share the space.", "Our own script averages the atoms' charges, and gives any maximum of the density on a bond between two like atoms of a non-metal or metalloid to those atoms.", "The values leave out spin–orbit coupling.", "The remaining notes are on the crystal's structure and ground state.", "Er is calculated as trivalent, with its 4f electrons held in the core, so their moment and levels are left out. Its PAW file is pslibrary's, regenerated with an added f projector that was set by agreement with VASP.", "A partly filled 5f shell has several states in r²SCAN, and a calculation can end in one that is up to 0.1 eV per atom above the lowest, with another gap and another ranking of the magnetic orders.", "The ground state's moments on neptunium are the spins alone, without the orbital moments that spin–orbit coupling brings. The real moments on neptunium, and their order, may be quite different, or they may vanish.", "r²SCAN puts the filled 5f levels of neptunium too high and the empty ones too low, so the real gap may be much wider than r²SCAN's.", "With spin–orbit coupling a gap in r²SCAN+rVV10 is usually too narrow, so it needn't be nearer the real one than the gap without.", "The ground state's values with spin–orbit coupling are our DFT code's without it, plus the changes that VASP finds in r²SCAN, since our DFT code can't add it with our PAW files that hold 4f electrons in the core.", "r²SCAN+rVV10 can choose the wrong magnetic order, or give one to a crystal that really has none."], "caution": "The crystal's structure or ground state is in some doubt; see the notes after the results.", "values": {"mean_charges_e": {"Cs": 0.82, "Er": 1.97, "Np": 2.05, "S": -1.27}, "mean_basin_volumes_Å3": {"Cs": 37.1, "Er": 14.9, "Np": 19.0, "S": 32.6}}, "structure": {"cell": {"a": 6.881, "b": 11.929, "c": 8.496, "beta": 105.98}, "sites": [["Cs", "4g", 0, 0.1682, 0], ["Er", "4h", 0, 0.3335, 0.5], ["Np", "2c", 0, 0, 0.5], ["S", "4i", 0.271, 0, 0.3223], ["S", "8j", 0.2259, 0.166, 0.6778]], "relaxed_in": "r²SCAN+rVV10", "starting_structure": "a calculated one from the Alexandria database"}, "ground_state": {"method": "r²SCAN+rVV10", "program": "our DFT code", "energy_above_hull_meV_per_atom": 0, "magnetic_order_without_4f_moments": "antiferromagnetic", "kind_of_order_is_decided_in_this_method": false}, "notes_on_the_results": {"notes": ["The basins leave out 5% of the cell, where the density is under 0.001 electrons per bohr³.", "The remaining notes are on the crystal's structure and ground state.", "The magnetic order is undecided, since the lowest states are too close to rank with confidence.", "The gap depends on the order: in r²SCAN+rVV10 and on the same k-points, another state, with a net moment of 3.0 μB per formula unit, has a gap that is 0.12 eV narrower.", "The ground state's band edges weren't searched for again with spin–orbit coupling, so its gap with that may be too wide."]}, "run_times": {"this_property": ["Our DFT code, r²SCAN+rVV10 single point with Bader charges (22 atoms, 72 k-points, spin-polarised): 95 s on 16 vCPUs (AMD EPYC)."]}}